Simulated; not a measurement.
{"step": "AlI3* → AlI2* + I*", "covered_by": "Cl*, 12 in the cell, or 8.8 a nm²", "face": "γ-TiAl(110)", "about": "Part of a network of reactions for the thermal atomic layer deposition of TiAl on itself. The slab was cut from the crystal at rev-vdW-DF2's lattice (a = 2.808, c = 4.064 Å), and is 8.4 Å thick, with its lowest 57% of atoms held and Al outermost. Its indices are those of the usual four-atom cell, whose a is √2 times that one. In rev-vdW-DF2 it had the lowest surface energy, by only 1 to 3%, of 8 endings of 5 low-index faces that aren't polar, each in its smallest cell, at chemical potentials midway between those of the film's equilibria with its two neighbouring solids. In rev-vdW-DF2's tests of this slab with Cl, CO and an adatom, a finer k-mesh than the energies' moved an energy of adsorption by up to 0.02 eV (1.3%), a wider cell (where the site was the same) by 0.02 eV (1.4%), and more held layers by 0.09 eV (6.0%), where the percentages are of those energies' mean size. The film is taken to be this form of the crystal, though it may grow in another, or be amorphous. The clean slab has no moment in rev-vdW-DF2, but r²SCAN+rVV10 has a magnetic state that is 5 meV an atom lower, which isn't used.", "method": "Plane-wave PAW DFT in our DFT code. rev-vdW-DF2 made the structures and vibrations, from starts that learned potentials proposed, and r²SCAN+rVV10, optB88-vdW and RPBE are single points on those structures. optB88-vdW is close kin to rev-vdW-DF2, so their agreement shows little. RPBE has no dispersion, so it binds large fragments too weakly, to the slab and to each other. A star marks what is adsorbed. Energies are electronic, with no zero-point energy unless they say so. PET-MAD ran with D3 dispersion. The slab is Al48Ti36, with its lowest 48 atoms held, in a cell of 1.37 nm² by 27.5 Å, with a dipole correction. Its k-mesh is 2×2 shifted for structures and 3×3 for energies, which are extrapolated from a Gaussian smearing of 0.2 eV. Each energy had a search for lower electronic states. rev-vdW-DF2's also tested for a magnet, and the other methods have spin only where it found one. In a bond or a structure the slab's atoms are marked (s) and the layer's (l), and z is from the slab's highest atom under the layer alone. Atoms count as bonded within 1.22 times the sum of their covalent radii plus 0.1 Å, and hollows of different stacking aren't told apart. Wavenumbers are with the slab held still, so by the reduced mass the stretch of a bond to one of its atoms is too low, by up to about half where that atom is much the lighter. The layer is held still too, so the stretch of a heavy atom's bond to one of its light atoms can be several times too low. The layer's copies are spectators, and whatever the equation names is added to them. Every structure has that same count, which stay whole on the slab but are arranged anew, and its energy is taken against the layer alone, as its own search arranged it, which needn't be the lowest way. What is added can squeeze the spectators into the rest of a small cell, which can cost more than on a wide face at this coverage. Only a metal atom that is added, bare or in a complex, may bond to spectators, and not if one of its ligands is their like. Any other bond to one counts as another species, and so as another step. Whether such a layer would form, or last at a process's temperature, isn't tested here. Each reactant and product is at its lowest found, in a cell of its own with the whole layer. But AlI3* was sought by landing the free molecule, so a lower form may lie behind a barrier. A path may pass through such a form, and the values still count from the given one.", "the_layer_alone_in_rev-vdW-DF2": {"copies_by_their_bonds": {"Cl to 2 Al": 4, "Cl to 1 Al": 4, "Cl to 1 Al and 2 Ti": 2, "Cl to 2 Al and 2 Ti": 2}, "it_rebuilds_the_face": "It moves atoms of the slab by up to about 1.4 Å."}, "search": "The learned potential PET-MAD began 18 scans and 40 guesses with the bonds half made, tried tops in 112 further arrangements of the spectators, and refined the lowest. DFT tried 3 of its lowest paths, and a lower one may exist. Moves between sites, of the spectators too, are taken to be faster than the step.", "known_errors": ["Against 15 barriers of small molecules on Ru, Rh, Ir and NiAl, derived from measurements (three are those of functionals that match molecular beams, one of them RPBE), the mean absolute error was 0.41 eV (46% of the mean size) in rev-vdW-DF2, 0.50 (55%) in r²SCAN+rVV10, 0.35 (39%) in optB88-vdW and 0.16 (18%) in RPBE. On average rev-vdW-DF2 put the 7 from the gas 0.56 eV (77%) too low, the 5 splittings on the surface 0.29 eV (31%) too low and the 3 recombinations 0.28 eV (22%) too high. In rev-vdW-DF2, 29 differences between them of over 0.2 eV (0.87 on average) were 58% off, and 86% had the right sign. So rev-vdW-DF2 missed our pass mark (0.2 eV and 25%, with differences under 50% off and 85% right in sign). RPBE met it. Trends between faces are barely tested. No measured case had a halogen, a precursor or a large ligand, or was on Mo or a silicide.", "In all 26 whole reactions that were checked against tabulated enthalpies (of metal halides, carbonyls and RuO₄), all four methods put the way from the gaseous precursor to the film too far uphill, by a mean 1.6 to 1.9 eV a molecule (47% to 57% of the mean size). Their spread doesn't show this error, and how it's shared among the steps is unknown.", "That check is of clean faces. Among spectators only two values were checked, water's binding among O on Ru and CO's barrier to burning among O on Rh (with 0.44 of a layer, against the measured 0.5), and the mean absolute error was 0.18 eV (20% of the mean size) in rev-vdW-DF2, 0.33 (37%) in r²SCAN+rVV10, 0.18 (21%) in optB88-vdW and 0.27 (30%) in RPBE. These are too few for a pass.", "A lower arrangement may exist. A fragment that is no step's reactant has seldom had such a start.", "Of 161 random states and tops on covered faces, a search twice as long from another seed found one lower by over 0.1 eV for 29 (18%), by 1.12 eV at most, and only a higher one for 25. It found one for 1 of the 2 that had none.", "In 14 random cases with no spin in the narrower cells, VASP's r²SCAN+rVV10 gave the saddles' heights over their two ends within 0.008 eV of this program's on average (1.0% of their mean size), and 0.04 eV at worst."], "outcome": "The top is a saddle that was converged on DFT's forces, with a negative curvature along its mode. DFT relaxations from its two sides gave the structures before and after it. Those could stop at 0.05 eV/Å, so either may be a shelf and no true minimum.", "top_above_the_reactants_eV": {"covered": {"rev-vdW-DF2": 0.6, "r²SCAN+rVV10": 0.66, "optB88-vdW": 0.58, "RPBE": 0.44, "range": "0.22 eV, 39% of their mean size (0.08 eV without RPBE)"}}, "top_above_the_free_molecule_eV": {"covered": {"r²SCAN+rVV10": -0.87, "optB88-vdW": -0.88, "RPBE": 0.34, "signs": "differ, but only by RPBE's"}, "clean": {"rev-vdW-DF2": -2.3, "r²SCAN+rVV10": -2.41, "optB88-vdW": -2.27, "RPBE": -1.31}}, "rise_of_the_top_from_the_clean_face_eV": {"r²SCAN+rVV10": 1.53, "optB88-vdW": 1.39, "RPBE": 1.65, "signs": "agree"}, "rates": {"about": "By transition-state theory, at kT/h over the highest in free energy of the top and the two sides, with no tunnelling, diffusion or count of equivalent paths. Where two fragments meet, a constant is per site, and is to be multiplied by both coverages. The adsorbate's atoms vibrate harmonically on a rigid slab, with imaginary modes and those under 50 cm⁻¹ raised to that, which understates the entropy of what is loosely bound. They leave out the layer's own vibrations and the entropy of its arrangements. The products apart have no energy here, so no rise to them is counted.", "°C": [200, 300, 400], "forward": {"rev-vdW-DF2_zero_point_change_to_the_top_eV": -0.01, "rev-vdW-DF2_prefactor_over_the_top_at_300_°C_per_s": "3.3e+12", "log10_rate_constant_per_s": {"rev-vdW-DF2": [6.2, 7.3, 8.1], "r²SCAN+rVV10": [5.5, 6.8, 7.6], "optB88-vdW": [6.4, 7.5, 8.2], "RPBE": [7.9, 8.7, 9.3], "range": [2.4, 1.9, 1.7], "range_without_RPBE": [0.9, 0.7, 0.6]}}, "from_the_gas": {"about": "Of an ideal gas that is trapped at every collision, and then either leaves or takes this step, on 15 sites a nm². It assumes a free way to where the path begins, which may be a ready hole in the layer, so the real chance may be orders of magnitude lower.", "collisions_per_site_and_s_at_10_Pa": [4000.0, 3600.0, 3400.0], "log10_chance_per_collision_if_the_way_in_is_free": {"rev-vdW-DF2": [0.0, 0.0, -0.2], "r²SCAN+rVV10": [0.0, 0.0, 0.0], "optB88-vdW": [0.0, 0.0, 0.0], "RPBE": [-9.4, -8.6, -8.0], "range": [9.4, 8.6, 8.0], "range_without_RPBE": [0.0, 0.0, 0.2]}}}, "in_rev-vdW-DF2": {"apart": {"AlI3*": "I to 1 Al; Al to a spectator's Cl"}, "along_the_path": {"before": {"eV_against_the_top_on_the_structures_mesh": -0.6, "parting_Al1–I2_Å": 2.69, "bonded": "I to 1 Al; Al to a spectator's Cl"}, "top": {"eV_against_the_top_on_the_structures_mesh": 0.0, "parting_Al1–I2_Å": 4.11, "bonded": "I to 1 Al; Al to a spectator's Cl"}, "after": {"eV_against_the_top_on_the_structures_mesh": -0.71, "parting_Al1–I2_Å": 5.44, "bonded": "I to 1 Al; Al to a spectator's Cl (×2)"}}, "at_the_top": {"bonds_to_the_slab_Å": {"I2–Al(s)": [2.57]}, "own_bonds_Å": {"Al1–I3": 2.45, "Al1–I4": 2.46}, "bader_charge_e": 0.16, "bader_charges_e": {"Al1": 2.13, "I2": -0.66, "I3": -0.65, "I4": -0.66}, "work_function_eV": {"the_layer_alone": 5.56, "with_it": 4.96}, "wavenumbers_cm-1": "19i 8 17 30 45 49 55 100 126 133 412 438", "to_the_nearest_spectators_Å": ["Al1–Cl(l) 2.14", "I2–Cl(l) 3.72", "I3–Cl(l) 3.81"], "structure_Å": "Al1 0.00 0.00 4.03; I2 3.69 0.37 2.25; I3 0.54 2.18 5.02; I4 -0.56 -2.01 5.33; Al(s) 2.96 0.34 -0.22; Cl(l) 0.00 -0.34 1.92; Cl(l) 6.50 0.15 -0.17; Cl(l) -0.73 3.06 1.53"}}, "notes": ["The clean face's top is no saddle.", "The two faces' tops are bound in unlike ways, so their difference includes a change of path."], "doubts": ["The barrier to getting through the layer from the gas has no estimate here, and may be what limits this step.", "Some of these results are doubtful; see the notes after them."], "notes_on_the_results": {"doubts": ["AlI3*, with the layer, moves an atom of the slab by about 1.93 Å, so it doesn't simply lie on the face as that was cut.", "The top, with the layer, moves an atom of the slab by about 1.94 Å, so it doesn't simply lie on the face as that was cut.", "The layer itself may not last. In rev-vdW-DF2 a structure of it in which one of the slab's atoms left its site lay 0.17 eV lower, and was set aside."]}, "run_times": ["a search for a fragment's layers with the learned potential PET-MAD (108 atoms): 5,760 s on 16 vCPUs (AMD EPYC).", "anneals by molecular dynamics, and relaxations with a learned potential, and not DFT (96 atoms): 136 s on one shared H100.", "relaxations with a learned potential, and not DFT (96 atoms): 2 s on one shared H100.", "rev-vdW-DF2 relaxation of a slab in our DFT code, 5 runs (96 atoms): 104 to 241 s each on 16 vCPUs (AMD EPYC).", "rev-vdW-DF2 single point on a slab in our DFT code, with a search for lower electronic states, 4 runs (96 to 100 atoms): 36 to 712 s each on 16 vCPUs (AMD EPYC, Intel Xeon).", "a search for a fragment's poses with the learned potential PET-MAD (88 atoms): 600 s on 16 vCPUs (AMD EPYC).", "a search for a step's saddles with the learned potential PET-MAD, 2 runs (88 to 100 atoms): 906 to 2,780 s each on 16 vCPUs (AMD EPYC, Intel Xeon).", "a search for a fragment's poses among spectators with the learned potential PET-MAD (100 atoms): 3,107 s on 16 vCPUs (Intel Xeon).", "rev-vdW-DF2 search for a saddle and its ends in our DFT code, with the learned potential PET-MAD choosing the steps (100 atoms): 1,435 s on 16 vCPUs (Intel Xeon).", "r²SCAN+rVV10 single point on a slab in our DFT code, with a search for lower electronic states, 2 runs (96 to 100 atoms): 523 to 608 s each on 16 vCPUs (AMD EPYC, Intel Xeon).", "optB88-vdW single point on a slab in our DFT code, with a search for lower electronic states, 2 runs (96 to 100 atoms): 58 to 130 s each on 16 vCPUs (AMD EPYC, Intel Xeon).", "RPBE single point on a slab in our DFT code, with a search for lower electronic states, 2 runs (96 to 100 atoms): 54 to 121 s each on 16 vCPUs (AMD EPYC, Intel Xeon).", "rev-vdW-DF2 force constants of an adsorbate by finite differences in our DFT code (100 atoms): 889 s on 16 vCPUs (Intel Xeon)."]}